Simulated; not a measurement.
{"formula": "TiTaO4", "space_group": "Pc", "property": "effective masses", "method": {"name": "r²SCAN+U without spin–orbit coupling or phonons, as the bare bands' conductivity masses, averaged over each edge's carriers at 300 K", "program": "The DFT code and BoltzTraP2 26.3.1"}, "notes": ["A carrier's mass is the harmonic mean over directions.", "The distance to the next band is the least at one k-point, among the states within 0.1 eV of the edge.", "A density-of-states mass is that of one band with both spins which would hold as many carriers.", "The moments are held in their order, which a real crystal may have lost at 300 K. Another order, even of nearly the same energy, can halve or double a heavy mass.", "These masses can depend strongly on the U, and with the same U two codes differed by a quarter in one of our tests. Real carriers in such a crystal may hop as small polarons, which are left out.", "Coordinates of k are in the reciprocal axes of the conventional cell.", "The remaining notes are on the crystal's structure and ground state.", "r²SCAN+U can choose the wrong magnetic order, or give one to a crystal that really has none.", "A U can give moments to a compound with one d electron that really has none, as it does the metal SrVO₃, and VO₂, whose ions really pair.", "With a U, an order of the d orbitals can distort a crystal far more than it really does."], "caution": "Some of these results are doubtful; see the notes after them.", "values": {"electron_mass_mₑ": 2.0, "electron_masses_by_direction_mₑ": {"along b": 1.3, "at 2° from [101]": 1.6, "at 6° from [10−1]": 10}, "electron_density_of_states_mass_mₑ": 2.5, "effective_density_of_conduction_states_at_300_K_per_cm3": 9.7e+19, "conduction_bottom_at": "near k = (0.14, 0, −0.05)", "distance_to_the_next_conduction_band_of_its_spin_eV": 0.13, "distance_to_the_conduction_bottom_of_the_other_spin_eV": 0.35, "hole_mass_mₑ": 6.6, "hole_masses_by_direction_mₑ": {"at 19° from a": 5.1, "along b": 5.4, "at 19° from the normal to the ab plane": 14}, "hole_density_of_states_mass_mₑ": 5.1, "effective_density_of_valence_states_at_300_K_per_cm3": 2.9e+20, "valence_top_at": "zone-boundary point k = (0, 0.5, 0)", "distance_to_the_next_valence_band_of_its_spin_eV": 0.0, "distance_to_the_valence_top_of_the_other_spin_eV": 2.75}, "structure": {"cell": {"a": 4.717, "b": 5.646, "c": 5.087, "beta": 90.26}, "sites": [["Ti", "2a", 0, 0.1607, 0], ["Ta", "2a", 0.4985, 0.3247, 0.4963], ["O", "2a", 0.228, 0.1251, 0.6562], ["O", "2a", 0.2728, 0.3814, 0.1671], ["O", "2a", 0.7132, 0.3904, 0.8193], ["O", "2a", 0.7605, 0.111, 0.3436]], "relaxed_in": "r²SCAN+U (U = 1.4 eV on Ti)", "starting_structure": "a calculated one from the Open Quantum Materials Database"}, "ground_state": {"method": "r²SCAN+U", "program": "dft", "energy_above_hull_meV_per_atom": 0, "magnetic_order": "ferromagnetic", "kind_of_order_is_decided_in_this_method": false}, "notes_on_the_results": {"notes": ["HSE06 puts the conduction bottom at Γ, so the electrons' masses may differ from these.", "The remaining notes are on the crystal's structure and ground state.", "The crystal's relaxation began in space group P2/c with 12 atoms in the primitive cell, and didn't keep that symmetry.", "The magnetic order is undecided, since the lowest states are too close to rank with confidence.", "The gap depends on the order: in r²SCAN+U and on the same k-points, another state, with opposed spins and no net moment, has a gap that is 0.20 eV wider."], "on_the_method": {"known_error": "We have no test on magnets or on bands as narrow as its holes', whose masses depend strongly on the functional and the U, and whose real carriers often hop as small polarons."}}, "run_times": {"this_property": ["r²SCAN+U single point with band energies, 6 runs (12 atoms, 360 k-points, spin-polarised): from 19 s (bands at 1 k-point) to 36 s (bands at 320 k-points) on 16 vCPUs (AMD EPYC), summing to 2.9 min.", "BoltzTraP2, band interpolation and Boltzmann transport (12 atoms, 8 bands, 649 irreducible k-points): 11 s on 4 vCPUs (AMD EPYC).", "Together these used 48 vCPU-minutes."]}}